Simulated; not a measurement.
{"series": "AlH(Cp)* → Al(Cp)* + H* (Cp is cyclopentadienyl, C5H5), on the clean faces of conductors", "what_changes": "the face", "about": "These values are gathered from the members' own records, and the series may have further members that aren't given here. A pair of members is compared in the methods that have both. The methods disagree on it if two put it in opposite orders, each by more than any stated margin, and it's otherwise too close to tell if one is within that margin. Signs are counted likewise. A percentage is null where the mean size is within the margin. Agreement between methods doesn't show that they're right.", "quantities": [{"quantity": "the reaction's energy, in eV", "methods_and_checks": ["Plane-wave PAW DFT. rev-vdW-DF2 made the structures and vibrations, from starts that learned potentials proposed, and r²SCAN+rVV10, optB88-vdW and RPBE are single points on those structures. optB88-vdW is close kin to rev-vdW-DF2, so their agreement shows little, and RPBE has no dispersion, so it binds large fragments too weakly. A star marks what is adsorbed. Each fragment is alone in its cell on a clean face, where a film that grows is crowded and rough. Energies are electronic, with no zero-point energy unless they say so. Against 9 binding energies of H, O and small molecules on Ru, Rh and Ir, derived from measurements, the mean absolute error was 0.33 eV (29% of the mean size) in rev-vdW-DF2, 0.49 (43%) in r²SCAN+rVV10, 0.33 (29%) in optB88-vdW and 0.29 (25%) in RPBE. In rev-vdW-DF2, all of them were too strong. RPBE's error is mostly that of NH₃ and two alkanes, which it binds too weakly or not at all. In rev-vdW-DF2, 7 differences between them of over 0.2 eV (0.61 on average) were 25% off, and 100% had the right sign. So rev-vdW-DF2 missed our pass mark (0.2 eV and 25%, with differences under 50% off and 85% right in sign). Trends between faces are barely tested. No measured case had a halogen, a precursor or a large ligand, or was on Mo or a compound. In all 26 whole reactions that were checked against tabulated enthalpies (of metal halides, carbonyls and RuO₄), all four methods put the way from the gaseous precursor to the film too far uphill, by a mean 1.6 to 1.9 eV a molecule (47% to 57% of the mean size). Their spread doesn't show this error, and how it's shared among the steps is unknown."], "members": [{"member": "Al₃Sc(111)", "rev-vdW-DF2": -0.1, "r²SCAN+rVV10": -0.22, "optB88-vdW": -0.08, "RPBE": -0.23}, {"member": "Al₃Ta(110)", "rev-vdW-DF2": 0.58, "r²SCAN+rVV10": 0.68, "optB88-vdW": 0.58, "RPBE": 0.6}, {"member": "Al₃Ti(110)", "rev-vdW-DF2": 0.02, "r²SCAN+rVV10": -0.05, "optB88-vdW": 0.07, "RPBE": -0.05}, {"member": "CoAl(110)", "note": "AlH(Cp)* has a ring that lies on the slab, and holds its Al by only one carbon, so it's well on the way to splitting.", "rev-vdW-DF2": -0.37, "r²SCAN+rVV10": -0.24, "optB88-vdW": -0.55, "RPBE": -1.17}, {"member": "D0₂₃-ZrAl₃(110)", "rev-vdW-DF2": 0.05, "r²SCAN+rVV10": -0.01, "optB88-vdW": 0.09, "RPBE": -0.1}, {"member": "IrAl(110)", "note": "AlH(Cp)* has a ring that lies on the slab, and holds its Al by only one carbon, so it's well on the way to splitting.", "rev-vdW-DF2": -0.38, "r²SCAN+rVV10": -0.35, "optB88-vdW": -0.54, "RPBE": -1.06}, {"member": "NiAl(100)", "note": "AlH(Cp)* has a ring that lies on the slab, and holds its Al by only one carbon, so it's well on the way to splitting. Al(Cp)* has a ring that lies on the slab, and holds its Al by only one carbon, so it's well on the way to splitting.", "rev-vdW-DF2": 0.04, "r²SCAN+rVV10": 0.11, "optB88-vdW": 0.02, "RPBE": 0.0}, {"member": "NiAl(110)", "rev-vdW-DF2": -0.62, "r²SCAN+rVV10": -0.77, "optB88-vdW": -0.53, "RPBE": -0.66}, {"member": "Ni₂Al₃(10-11)", "rev-vdW-DF2": -0.02, "r²SCAN+rVV10": 0.0, "optB88-vdW": 0.0, "RPBE": -0.59}, {"member": "RhAl(110)", "note": "AlH(Cp)* has a ring that lies on the slab, and holds its Al by only one carbon, so it's well on the way to splitting.", "rev-vdW-DF2": -0.62, "r²SCAN+rVV10": -0.66, "optB88-vdW": -0.71, "RPBE": -1.29}, {"member": "RuAl(100)", "rev-vdW-DF2": 0.59, "r²SCAN+rVV10": 0.91, "optB88-vdW": 0.53, "RPBE": 0.25}, {"member": "RuAl(110)", "note": "AlH(Cp)* has a ring that lies on the slab, and holds its Al by only one carbon, so it's well on the way to splitting. Al(Cp)* has a ring that lies on the slab, and holds its Al by only one carbon, so it's well on the way to splitting.", "rev-vdW-DF2": 0.09, "r²SCAN+rVV10": 0.1, "optB88-vdW": 0.1, "RPBE": 0.11}, {"member": "γ-TiAl(110)", "rev-vdW-DF2": -0.45, "r²SCAN+rVV10": -0.56, "optB88-vdW": -0.39, "RPBE": -0.49}, {"member": "η₂-CuAl(001)", "rev-vdW-DF2": 0.35, "r²SCAN+rVV10": 0.52, "optB88-vdW": 0.33, "RPBE": 0.1}, {"member": "θ-CuAl₂(001)", "rev-vdW-DF2": 0.24, "r²SCAN+rVV10": 0.31, "optB88-vdW": 0.23, "RPBE": 0.19}, {"member": "θ-CuAl₂(101)", "rev-vdW-DF2": -0.19, "r²SCAN+rVV10": -0.28, "optB88-vdW": -0.12, "RPBE": -0.26}], "agreement": {"margin": 0.05, "all methods but RPBE": {"on_each_member's_sign": {"agree": 12, "disagree": 0, "too_close_to_tell": 4}, "on_each_pair's_order": {"agree": 101, "disagree": 4, "too_close_to_tell": 15}}, "all methods": {"on_each_member's_sign": {"agree": 12, "disagree": 1, "too_close_to_tell": 3}, "on_each_pair's_order": {"agree": 96, "disagree": 12, "too_close_to_tell": 12}}, "r²SCAN+rVV10 against rev-vdW-DF2": {"on_each_member's_sign": {"agree": 12, "disagree": 0, "too_close_to_tell": 4}, "on_each_pair's_order": {"agree": 108, "disagree": 0, "too_close_to_tell": 12}, "mean_difference": 0.0175, "mean_absolute_difference_as_percent_of_the_mean_size": 33.1, "mean_absolute_difference_in_changes_between_members_as_percent_of_their_mean_size": 32.1}, "optB88-vdW against rev-vdW-DF2": {"on_each_member's_sign": {"agree": 12, "disagree": 0, "too_close_to_tell": 4}, "on_each_pair's_order": {"agree": 104, "disagree": 2, "too_close_to_tell": 14}, "mean_difference": -0.0112, "mean_absolute_difference_as_percent_of_the_mean_size": 19.1, "mean_absolute_difference_in_changes_between_members_as_percent_of_their_mean_size": 19.6}, "RPBE against rev-vdW-DF2": {"on_each_member's_sign": {"agree": 12, "disagree": 0, "too_close_to_tell": 4}, "on_each_pair's_order": {"agree": 101, "disagree": 8, "too_close_to_tell": 11}, "mean_difference": -0.241, "mean_absolute_difference_as_percent_of_the_mean_size": 83.7, "mean_absolute_difference_in_changes_between_members_as_percent_of_their_mean_size": 68.9}}}, {"quantity": "the barrier, as the rise from the reactants to the highest of them, the top and the products, in eV", "methods_and_checks": ["Plane-wave PAW DFT. rev-vdW-DF2 made the structures and vibrations, from starts that learned potentials proposed, and r²SCAN+rVV10, optB88-vdW and RPBE are single points on those structures. optB88-vdW is close kin to rev-vdW-DF2, so their agreement shows little, and RPBE has no dispersion, so it binds large fragments too weakly. A star marks what is adsorbed. Each fragment is alone in its cell on a clean face, where a film that grows is crowded and rough. Energies are electronic, with no zero-point energy unless they say so. Against 15 barriers of small molecules on Ru, Rh, Ir and NiAl, derived from measurements (three are those of functionals that match molecular beams, one of them RPBE), the mean absolute error was 0.41 eV (46% of the mean size) in rev-vdW-DF2, 0.50 (55%) in r²SCAN+rVV10, 0.35 (39%) in optB88-vdW and 0.16 (18%) in RPBE. On average rev-vdW-DF2 put the 7 from the gas 0.56 eV (77%) too low, the 5 splittings on the surface 0.29 eV (31%) too low and the 3 recombinations 0.28 eV (22%) too high. In rev-vdW-DF2, 29 differences between them of over 0.2 eV (0.87 on average) were 58% off, and 86% had the right sign. So rev-vdW-DF2 missed our pass mark (0.2 eV and 25%, with differences under 50% off and 85% right in sign). RPBE met it. Trends between faces are barely tested. No measured case had a halogen, a precursor or a large ligand, or was on Mo or a silicide. In all 26 whole reactions that were checked against tabulated enthalpies (of metal halides, carbonyls and RuO₄), all four methods put the way from the gaseous precursor to the film too far uphill, by a mean 1.6 to 1.9 eV a molecule (47% to 57% of the mean size). Their spread doesn't show this error, and how it's shared among the steps is unknown."]}]}